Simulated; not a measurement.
{"material": "amorphous Ta₇₆Ti₂₄", "nominal_atomic_percent": {"Ta": 76.0, "Ti": 24.0}, "how_its_cells_were_made": "The learned potential PET-MAD-S 1.6 cooled 6 melts of about 100 atoms (starting temperature 2500 to 3000 K) at 61 to 210 K/ps, with its pressure corrected to DFT's, to 45% of their starting temperature, and then to 300 K in a few ps. VASP, in r²SCAN at one k-point, without spin, then relaxed each glass's atoms and volume at 0 K. So fast a quench leaves more disorder than a real glass has, and the composition may really crystallise or unmix.", "cell": "Number 6 of 6. One cell's values scatter about the glass's.", "atoms_in_the_cell": {"Ta": 76, "Ti": 24}, "structure": {"method": "A learned potential's quench, relaxed in r²SCAN by VASP.", "cubic_cell_side_angstrom": 12.215, "positions_angstrom": {"Ta": [[1.09, 2.15, 8.94], [12.0, 3.01, 1.17], [10.93, 2.2, 7.04], [2.48, 6.41, 4.84], [11.69, 9.9, 2.73], [9.33, 5.63, 7.47], [5.19, 12.18, 9.83], [0.23, 9.92, 10.2], [3.92, 7.28, 9.15], [3.51, 6.82, 11.84], [6.31, 10.35, 1.73], [5.65, 2.73, 9.0], [10.82, 7.92, 11.3], [7.48, 11.5, 11.7], [3.73, 11.69, 2.9], [9.05, 11.8, 7.14], [9.08, 11.1, 2.12], [7.96, 1.62, 5.32], [4.45, 5.61, 6.76], [3.01, 6.69, 2.26], [12.13, 2.34, 4.21], [2.83, 9.6, 10.8], [3.29, 1.96, 10.86], [10.57, 5.5, 10.16], [2.18, 9.23, 3.48], [11.36, 7.69, 8.19], [8.17, 0.95, 9.55], [0.82, 3.99, 10.88], [0.18, 7.12, 3.35], [1.79, 6.47, 7.42], [4.29, 11.94, 0.15], [9.33, 2.21, 2.77], [6.2, 10.13, 6.36], [9.8, 10.11, 9.58], [1.95, 3.64, 6.3], [5.38, 0.56, 4.66], [0.98, 0.73, 6.58], [3.07, 11.02, 5.9], [4.55, 2.23, 1.69], [10.47, 0.22, 4.73], [0.53, 8.6, 5.67], [4.97, 4.3, 11.16], [8.59, 7.47, 9.59], [10.09, 9.66, 4.88], [6.91, 0.82, 2.05], [6.26, 1.79, 11.61], [2.07, 11.85, 9.26], [8.23, 8.94, 12.1], [6.31, 0.55, 7.31], [5.52, 9.31, 11.1], [1.15, 6.93, 10.16], [10.1, 7.82, 1.87], [2.85, 1.65, 4.6], [0.98, 11.74, 4.04], [7.24, 10.33, 9.03], [8.05, 5.52, 3.07], [9.64, 3.82, 5.2], [1.9, 1.52, 1.87], [9.83, 6.89, 4.89], [6.02, 7.54, 1.34], [0.18, 5.86, 0.71], [0.97, 8.43, 0.68], [11.46, 0.44, 1.93], [11.65, 10.63, 7.21], [1.53, 11.07, 0.98], [5.48, 6.38, 4.02], [1.41, 4.38, 3.17], [7.66, 11.16, 4.41], [10.76, 10.64, 0.01], [7.1, 7.44, 5.78], [8.0, 3.97, 10.44], [12.2, 4.61, 8.21], [10.75, 4.86, 2.92], [3.76, 9.31, 1.2], [3.89, 8.31, 6.31], [5.01, 9.23, 3.88]], "Ti": [[1.77, 9.21, 8.08], [11.15, 0.23, 9.25], [0.5, 0.9, 11.49], [8.99, 8.86, 7.13], [3.07, 4.35, 9.0], [10.58, 2.76, 9.93], [4.35, 10.16, 8.37], [6.34, 6.63, 10.94], [7.48, 3.62, 1.07], [6.22, 7.92, 8.22], [7.15, 4.75, 5.83], [9.38, 1.28, 0.01], [6.53, 3.2, 3.6], [6.52, 5.29, 8.51], [3.97, 4.11, 3.98], [2.68, 4.17, 0.61], [5.18, 4.97, 1.61], [3.57, 1.28, 7.6], [12.0, 5.36, 5.55], [9.95, 4.11, 0.27], [8.31, 3.02, 7.77], [5.12, 2.98, 6.27], [7.79, 8.51, 3.32], [8.5, 6.24, 0.29]]}}, "density": {"method": "The volume that VASP's r²SCAN gave after the learned potential's quench.", "known_error": "Against 31 measured amorphous metals it was 3% high on average, and its root-mean-square error in a change was 9%.", "g_per_cm3": 13.6}, "resistivity": {"method": "Calculated by the Kubo–Greenwood formula, in r²SCAN without spin, by our plane-wave PAW DFT code, at 500 eV on a shifted 3×3×3 mesh. The formula's delta function is broadened to a half-width of 0.1 eV at 1/e of its height. The conductivity is averaged over the axes. The structure is VASP's relaxed one, with no thermal motion, so the temperature enters only by the Fermi function. Spin–orbit coupling, localisation beyond the cell, and a real sample's impurities, voids and surfaces are left out.", "known_error": "It narrowly missed our bar on 93 measured amorphous metals with under 40% of Mn, Fe and Co. It was about 10% low on average, and the root-mean-square error of the logarithm was 26% (32% among films), against 53% for one constant. By a split made afterwards, the 71 that are based on transition metals give 21% against 28%, with 83% of clearly different pairs in the right order, where our bar is 85%. All ten that measure over 300 µΩ cm came out at 0.4 to 0.7 of that. Only one of the 93 held nitrogen, and none was a boride or phosphide of an early transition metal.", "at_300_k_microohm_cm": 151.0, "at_other_broadenings_microohm_cm": {"0.05 eV": 155.0, "0.2 eV": 148.0, "0.4 eV": 141.0}, "notes_on_the_results": {"cautions": ["Among the checked alloys that were calculated at 100 to 200 µΩ cm, one constant did as well as this method (22%), so a small difference from another such alloy may not be real."]}}, "density_of_states": {"method": "Our sums over the same levels, in r²SCAN without spin, by our plane-wave PAW DFT code, each broadened by exp(−x²/s²) with s = 0.15 eV, and counting both spins.", "known_error": "It wasn't checked against measurements. A measured Sommerfeld coefficient is larger than the bare one, by the electrons' coupling to vibrations and spins.", "at_the_fermi_level_per_ev_and_atom": 0.94}, "run_times": ["r²SCAN ground state and Kubo–Greenwood sums in our DFT code (100 atoms): 387 s on 16 vCPUs (AMD EPYC)."]}